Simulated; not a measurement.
{"formula": "Mn7PtN2", "space_group": "P4/mmm", "property": "electric field gradients and quadrupole couplings", "method": {"name": "r²SCAN", "program": "dft", "known_error": "In our tests on 74 crystals, none a known magnet or with a U, 83 quadrupole couplings lay typically 10% from the measured ones, but small ones can be far off, and in four salts with nearly degenerate d orbitals Fe's Mössbauer splittings were mostly 1.6 to 3 times too large."}, "notes": ["The gradients are for atoms at rest. Vzz is the tensor's principal value of largest size. A coupling is the size of eQVzz/h, for the isotope's tabulated quadrupole moment Q (Stone, IAEA, INDC(NDS)-0833, 2021). A site's number counts its element's sites in the structure's order.", "Spin–orbit coupling is left out, which can move the gradients at and beside Pt. In our tests it moved some heavy elements' by next to nothing, and Bi's in Bi₂Se₃ by over half.", "The remaining notes are on the crystal's structure and ground state.", "r²SCAN can give a metal moments that are too large, or that the real one lacks, and can choose the wrong order.", "r²SCAN's large moments on Mn made several metals' volumes over 5% too large in our tests."], "caution": "Some of these results are doubtful; see the notes after them.", "structure": {"cell": {"a": 4.002, "c": 7.886}, "sites": [["Mn", "1a", 0, 0, 0], ["Mn", "1b", 0, 0, 0.5], ["Mn", "1c", 0.5, 0.5, 0], ["Mn", "4i", 0, 0.5, 0.2568], ["Pt", "1d", 0.5, 0.5, 0.5], ["N", "2g", 0, 0, 0.2505]], "relaxed_in": "r²SCAN", "starting_structure": "a calculated one, made by putting other elements into a structure from the Materials Project or the Crystallography Open Database and relaxing it with the learned potential PET-OMat"}, "values": {"sites": {"Mn1": {"Vzz_1e21_V_per_m2": -5.62, "asymmetry": 0.0, "Vzz_axis": "along c (towards a neighbouring N)", "isotope": "55Mn", "quadrupole_coupling_size_MHz": 44.9, "highest_NQR_line_MHz": 13.5}, "Mn2": {"Vzz_1e21_V_per_m2": -5.91, "asymmetry": 0.0, "Vzz_axis": "along c (towards a neighbouring N)", "isotope": "55Mn", "quadrupole_coupling_size_MHz": 47.2, "highest_NQR_line_MHz": 14.1}, "Mn3": {"Vzz_1e21_V_per_m2": 0.06, "asymmetry": 0.0, "Vzz_axis": "along c", "isotope": "55Mn", "quadrupole_coupling_size_MHz": 0.447, "highest_NQR_line_MHz": 0.134}, "Mn4": {"Vzz_1e21_V_per_m2": -4.51, "asymmetry": 0.07, "Vzz_axis": "at right angles to c (towards a neighbouring N)", "isotope": "55Mn", "quadrupole_coupling_size_MHz": 36.0, "highest_NQR_line_MHz": 10.8}, "Pt": {"Vzz_1e21_V_per_m2": null}, "N": {"Vzz_1e21_V_per_m2": -1.02, "asymmetry": 0.0, "isotope": "14N", "quadrupole_coupling_size_MHz": 0.504, "highest_NQR_line_MHz": 0.378}}}, "ground_state": {"method": "r²SCAN", "program": "dft", "energy_above_hull_meV_per_atom": 8, "magnetic_order": "antiferromagnetic", "kind_of_order_is_decided_in_this_method": false}, "notes_on_the_results": {"notes": ["In 10²¹ V/m², Vzz comes out as −1.41 (asymmetry 0.00) at Pt. That isn't given as a value, since it's what is left of large parts that cancel, on which our codes have disagreed.", "At Mn3, a coarser mesh of k-points changes the gradient by 11%.", "By Löwdin's projections, Mn1's d orbitals hold 5.62 electrons, and dxy + dx²−y² − (dxz + dyz)/2 − dz² is +0.21, with z along the axis of Vzz; Mn2's d orbitals hold 5.57 electrons, and dxy + dx²−y² − (dxz + dyz)/2 − dz² is +0.08, with z along the axis of Vzz; Mn4's d orbitals hold 5.60 electrons, and dxy + dx²−y² − (dxz + dyz)/2 − dz² is +0.13, with z along the axis of Vzz. These counts move charge from anions to cations, so they compare only between sites with like neighbours, and to about 0.03 electron. A positive imbalance makes Vzz more positive, but uneven p orbitals, which aren't counted, often outweigh it.", "At N, a coarser mesh of k-points may change the gradient by up to a quarter, or by 0.04 × 10²¹ V/m² where it is small.", "The gradients are those of the magnetic state, whose order, uneven filling of the orbitals or slight distortion can give a site a gradient or an asymmetry that the structure's symmetry forbids. Where it makes a site's atoms differ, the largest is given. Vzz runs from −1.02 to +0.06 at N. An NQR line leaves out the hyperfine field of that order, which would split it.", "The remaining notes are on the crystal's structure and ground state.", "The magnetic order is undecided, since the lowest states are too close to rank with confidence.", "In its magnetic order, a distortion shifts atoms by up to 0.03 Å, which is averaged out in the structure that is given."]}, "run_times": {"this_property": ["r²SCAN single point with electric field gradients, 2 runs (20 atoms, spin-polarised): 59 s (392 k-points) and 67 s (726 k-points) on 16 vCPUs (AMD EPYC).", "r²SCAN single point (20 atoms, 324 k-points, spin-polarised): 91 s on 16 vCPUs (Intel Xeon).", "Together these used 58 vCPU-minutes."]}}